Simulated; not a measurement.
{"formula": "Mg2CdTe3", "space_group": "Cc", "property": "point defect", "of": {"defect": "F on Te's site", "site": ["Te", "4a", 0.3733, 0.0853, 0.122]}, "method": {"name": "r²SCAN+rVV10 supercell at one k-point, searched from several starting structures in PBEsol, corrected for its size, and set against HSE06's band edges", "program": "VASP 6.6.1, with our DFT code for the band edges and the permittivity, and pydefect 0.10.1 for the correction", "known_error": "Twenty donors' levels were 0.15 eV from measured ones on average, but the seven deeper than 0.1 eV were 0.4 off and the worst 1.4; formation energies were 0.5 eV off for Schottky and Frenkel pairs, nearly all in halides, and a like calculation of neutral oxygen vacancies was 0.8 eV off."}, "notes": ["Charges from +1 to −3 were calculated, in a supercell of 48 atoms whose images lie 12.1 Å apart. There, at one mean-value k-point, away from Γ, VASP relaxed 20 defect structures with PBEsol, and then, with r²SCAN+rVV10, the best at each charge that the defect held. A relaxation stops, often at its first step in the second functional, once it is predicted to gain under 4 meV more in the first or 8 meV in the second, and that gain is counted. One that runs out of steps may have up to 50 meV left. The size correction (after Kumagai and Oba) uses a static permittivity of 8.1 to 8.2 by axis. Of three sites it is on the one that is lowest at a charge of +1, by 0.44 and 0.49 eV in PBEsol. Its other charges were started only there, and on another site its levels may differ.", "F₂ is taken as no richer than at 1000 K and 1 bar, and all else is at 0 K.", "The remaining notes are on the crystal's structure and ground state.", "The gap in r²SCAN+rVV10 is typically 20 to 30% too narrow, by our tests.", "With spin–orbit coupling a gap in r²SCAN+rVV10 is usually too narrow, so it needn't be nearer the real one than the gap without."], "caution": "Some of these results are doubtful; see the notes after them.", "structure": {"cell": {"a": 7.914, "b": 13.713, "c": 7.921, "beta": 109.45}, "sites": [["Mg", "4a", 0, 0.0831, 0], ["Mg", "4a", 0.0017, 0.2495, 0.5001], ["Cd", "4a", 0.0016, 0.4161, 1.0007], ["Te", "4a", 0.3733, 0.0853, 0.122], ["Te", "4a", 0.3748, 0.2524, 0.6272], ["Te", "4a", 0.3806, 0.4166, 0.1272]], "relaxed_in": "r²SCAN+rVV10", "starting_structure": "a calculated one from the Alexandria database"}, "values": {"host_band_gap_eV": 2.71, "stable_charges": [1, -1], "transition_levels": [{"charges": "+1/-1", "above_valence_band_eV": 1.61, "below_conduction_band_eV": 1.09}], "formation_energy_with_fermi_level_at_valence_band_top_eV": {"+1": 0.36, "-1": 3.59, "-2": 6.74, "-3": 9.71}, "formation_energy_with_fermi_level_in_mid_gap_eV": 1.71, "growth_for_these_energies": {"favours_the_defect": "most", "chemical_potentials_from_elements_at_0_K_eV": {"F": -5.3, "Te": -1.03}, "in_equilibrium_with": ["elemental Cd", "solid MgTe from the Materials Project", "solid MgF₂ from the Materials Project"]}}, "ground_state": {"method": "r²SCAN+rVV10", "program": "our DFT code", "energy_above_hull_meV_per_atom": 2, "magnetic_order": "none"}, "notes_on_the_results": {"notes": ["Aligned by the mean electrostatic potential, HSE06's valence-band top lies 0.26 eV below r²SCAN+rVV10's, and its conduction-band bottom 0.06 eV above r²SCAN+rVV10's, whose gap is 2.39 eV with the supercell's settings. These values leave out spin–orbit coupling, which narrows the ground state's gap by 0.26 eV. Unless it is said below, a deep level stays put while those edges move, so its depth changes by that edge's shift.", "The level (+1/−1) takes more than one electron at once (negative U), and there the charge 0 lies 0.14 eV higher with its electron self-trapped (and its self-interaction taken out).", "At a charge of +1, it has 2 Mg at 1.92 Å, where Te had 2 Mg at 2.78 Å and 2 Cd at 2.83 Å (of which 2 Cd are now 4.22 to 4.30 Å away), and lies 1.1 Å off the site, and 2 Cd atoms have moved 0.7 to 0.8 Å away from the defect's site. At a charge of −1, it has 2 Mg at 1.90 Å, where Te had 2 Mg at 2.78 Å and 2 Cd at 2.83 Å (of which 2 Cd are now 3.41 to 3.51 Å away), and lies 1.5 Å off the site, and 2 Cd atoms have moved 0.8 to 1.0 Å towards the defect's site.", "At a charge of −3 it or the atoms near it can rearrange, but the best such structure that was found misses being stable by 0.70 eV where it comes nearest: it has 2 Mg at 1.92 Å, where Te had 2 Mg at 2.78 Å and 2 Cd at 2.83 Å (of which 2 Cd are now 3.49 Å away), and lies 2.2 Å off the site, and 2 Cd atoms have moved 1.3 to 1.4 Å towards the defect's site.", "These energies put the crystal 2 meV per atom above its competing phases of other formulas, which is within the functional's error, so it is taken as level with them, which narrows the chemical potentials' range or fixes them.", "The following capture's numbers are only for information, and aren't settled, since one of its two states is never stable. At a charge of 0 the defect can capture a hole from the valence-band top, which frees 1.75 eV. The atoms then move, by 12.4 amu^½ Å in mass-weighted distance, and give 0.91 eV to phonons, so the emission peaks at 0.84 eV. Of that relaxation, 0.09 eV is the correction for the cell's size, mostly for the ions' polarisation beyond it. The motion and its forces are only those within the cell. By the forces that set off that motion, the phonons' mean energy is 15 meV, and so the Huang–Rhys factor is 62. That makes the band 0.27 eV wide at half its height in the cold, and 0.52 eV at 300 K. The two states' parabolas cross 0.19 eV up, which is the classical barrier to capture without light. Any error in HSE06's gap passes into these energies. This capture is at the level (+1/0), 1.75 eV above the valence-band top and 0.96 eV below the conduction-band bottom. That isn't among the levels above, since the state at a charge of 0 misses being stable by 0.14 eV where it comes nearest. In that state the electron traps itself. 45% of its orbital is on one Cd, with 35% in all on three Te nearby. The Cd's 3 bonds to Te, of 2.75 Å, lengthen by 0.19 Å. The Cd moves 1.09 Å relative to those neighbours.", "With the Fermi level at the valence-band top, the formation energy is 2.11 eV at a charge of 0. By these runs that charge is never stable.", "The size correction reaches 2.1 eV, so the energy at a charge of −3 is less sure. Only the nearest neighbours are listed, so longer bonds may be left out. HSE06 often makes so wide a gap too narrow, by a few tenths of an eV or, in the widest, by over 2 eV, so levels may lie further from one edge or both than is given, and one just inside the true gap may be missed. The edges' error also passes into the formation energies of charged states, and of those with a shallow or localised carrier."]}, "run_times": {"this_property": ["Our DFT code, r²SCAN single point, 2 runs (12 atoms): 36 s (3×3×3 k-mesh) and 56 s (96 k-points) on 4 vCPUs (Intel Xeon Platinum 8488C).", "Our DFT code, r²SCAN single point with band energies, 3 runs (12 atoms): from 12 s (3×3×3 k-mesh, bands at 5 k-points) to 37 s (3×3×3 k-mesh, bands at 80 k-points) on 4 vCPUs (AMD EPYC), summing to 81 s.", "Our DFT code, HSE06 single point with band energies (12 atoms, 3×3×3 k-mesh, bands at 1 k-point): 86 s on 16 vCPUs (AMD EPYC).", "Our DFT code, r²SCAN DFPT Γ-point phonons, permittivity and Born charges with their ground state (12 atoms, 36 k-points, further k-points of its own for the field's response): 77 s on 16 vCPUs (AMD EPYC).", "pydefect, finite-size charge corrections, 25 runs: 1 to 3 s each on 4 vCPUs (AMD EPYC), summing to 65 s.", "Its runs, timed or not, include those on the perfect crystal, and any on an element, but not those behind its hull of competing phases."]}}